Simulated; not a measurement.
{"formula": "Zr3Pd2Zn4", "space_group": "Cccm", "property": "Bader charges", "method": {"name": "r²SCAN, with Bader's analysis of the density", "program": "our DFT code", "known_error": "In our tests on over 100 crystals, our DFT code's and VASP's mean charges of an element differed by 0.01 e in the median, and by about 0.3 e at most, in perchlorates, where our DFT code's match a calculation with all the electrons."}, "notes": ["Sites are numbered by element in the order of the structure's list, and are given only where an element's atoms differ by 0.05 e or more.", "A Bader charge is not an oxidation state: in a salt it's usually smaller, and in an alloy it also counts how the atoms share the space.", "Our own script averages the atoms' charges, and gives any maximum of the density on a bond between two like atoms of a non-metal or metalloid to those atoms.", "Electrons between the atoms, as in an electride, count as an atom's unless the density has a maximum there."], "values": {"mean_charges_e": {"Zr": 1.25, "Pd": -1.1, "Zn": -0.39}, "charges_of_unlike_sites_e": {"Zn1": -0.42, "Zn2": -0.35}, "mean_basin_volumes_Å3": {"Zr": 15.0, "Pd": 20.4, "Zn": 16.0}}, "structure": {"cell": {"a": 7.8, "b": 13.576, "c": 5.659}, "sites": [["Zr", "4a", 0, 0, 0.25], ["Zr", "8h", 0, 0.3278, 0.25], ["Pd", "8l", 0.1638, 0.1608, 0], ["Zn", "8l", 0.1612, 0.5023, 0], ["Zn", "8l", 0.1721, 0.8345, 0]], "relaxed_in": "r²SCAN", "starting_structure": "a calculated one from the Alexandria database"}, "ground_state": {"method": "r²SCAN", "program": "our DFT code", "energy_above_hull_meV_per_atom": 41, "magnetic_order": "none"}, "run_times": {"this_property": ["Our DFT code, r²SCAN single point with Bader charges (18 atoms, 300 k-points): 51 s on 16 vCPUs (Intel Xeon)."]}}